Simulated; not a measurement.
{"formula": "Ag2In4Ga", "space_group": "C2/m", "property": "Bader charges", "method": {"name": "r²SCAN, with Bader's analysis of the density", "program": "our DFT code", "known_error": "In our tests on over 100 crystals, our DFT code's and VASP's mean charges of an element differed by 0.01 e in the median, and by about 0.3 e at most, in perchlorates, where our DFT code's match a calculation with all the electrons."}, "notes": ["Sites are numbered by element in the order of the structure's list, and are given only where an element's atoms differ by 0.05 e or more.", "A Bader charge is not an oxidation state: in a salt it's usually smaller, and in an alloy it also counts how the atoms share the space.", "Our own script averages the atoms' charges, and gives any maximum of the density on a bond between two like atoms of a non-metal or metalloid to those atoms.", "Electrons between the atoms, as in an electride, count as an atom's unless the density has a maximum there."], "values": {"mean_charges_e": {"Ag": -0.36, "In": 0.23, "Ga": -0.21}, "charges_of_unlike_sites_e": {"In1": 0.26, "In2": 0.2}, "mean_basin_volumes_Å3": {"Ag": 20.3, "In": 24.4, "Ga": 20.5}}, "structure": {"cell": {"a": 13.317, "b": 4.435, "c": 5.735, "beta": 110.27}, "sites": [["Ag", "4i", 0.2109, 0, 0.3314], ["In", "4i", 0.1748, 0, 0.8079], ["In", "4i", 0.4393, 0, 0.6656], ["Ga", "2a", 0, 0, 0]], "relaxed_in": "r²SCAN", "starting_structure": "a calculated one from the Alexandria database"}, "ground_state": {"method": "r²SCAN", "program": "our DFT code", "energy_above_hull_meV_per_atom": 39, "magnetic_order": "none"}, "run_times": {"this_property": ["Our DFT code, r²SCAN single point with Bader charges (7 atoms, 576 k-points): 15 s on 16 vCPUs (AMD EPYC)."]}}